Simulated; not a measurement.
{"formula": "C4H10N8O6Sr", "space_group": "P-1", "property": "orbital make-up of the electronic states", "method": {"name": "r²SCAN+rVV10, with Löwdin's projections of the states", "program": "our DFT code", "known_error": "In our tests on 61 crystals, our DFT code and VASP agreed within 0.05 eV on a centre and 1 point on a share nine times in ten, but another choice of orbitals often changes a share by 10 to 60% of itself, and typically moves a centre by 0.1 eV, or by 0.3 for an early metal's d and 0.7 for a metal's p."}, "notes": ["Our DFT code projects the states on free atoms' orbitals, made orthogonal by Löwdin's method, and our own script averages over energy, so counts and shares are approximate.", "A shell's centre is the mean energy of the middle 80% of its filled states, over all its element's atoms, and its marks are the means around their 10% and 90% points. Its count includes its share of the bonds, so a formally empty shell has one too.", "Energies are from the valence-band top, and states are counted down to −12 eV. A shell may have gaps between its marks, so its centre is a mean and needn't be a level. Weight in a distant band can pull a mark far out, and the centre too.", "The shares of the highest filled and the lowest empty state are means over any states that are degenerate with them. Those within 0.3 eV can differ, since a flatter band nearby can outweigh that state.", "The rest of the states lies in shells that aren't named, such as most elements' outer s, or in no orbital, as between the atoms. Most metals' empty p shells aren't projected on, so their neighbours' counts and shares take in part of that weight.", "The empty d shell of Sr is projected on for the shares, and not for the counts.", "The d shell of Sr is wide enough to take in part of the neighbours' states, so its weight in the filled states can be too high.", "The remaining notes are on the crystal's structure and ground state.", "The gap in r²SCAN+rVV10 is typically 20 to 30% too narrow, by our tests."], "caution": "Some of these results are doubtful; see the notes after them.", "values": {"filled_shells": {"C 2p": {"electrons_per_atom": 2.2, "centre_eV": -6.23, "lower_mark_eV": -10.6, "upper_mark_eV": -1.0}, "O 2p": {"electrons_per_atom": 5.0, "centre_eV": -4.16, "lower_mark_eV": -8.1, "upper_mark_eV": -1.5}, "N 2p": {"electrons_per_atom": 3.2, "centre_eV": -4.97, "lower_mark_eV": -10.4, "upper_mark_eV": -1.1}, "H 1s": {"electrons_per_atom": 0.4, "centre_eV": -7.55, "lower_mark_eV": -9.4, "upper_mark_eV": -4.7}}, "shares_within_0.3_eV_of_the_valence_band_top_percent": {"N 2p": 45, "O 2p": 30, "C 2p": 23, "the rest": 1}, "shares_within_0.3_eV_of_the_conduction_band_bottom_percent": {"N 2p": 77, "C 2p": 15, "O 2p": 4, "the rest": 3}, "shares_of_the_highest_filled_state_percent": {"N 2p": 45, "O 2p": 32, "C 2p": 22, "the rest": 1}, "shares_of_the_lowest_empty_state_percent": {"N 2p": 76, "C 2p": 15, "O 2p": 5, "the rest": 3}}, "structure": {"cell": {"a": 7.349, "b": 7.444, "c": 11.478, "alpha": 71.66, "beta": 85.15, "gamma": 65.03}, "sites": [["Sr", "2i", 0.1905, 0.2148, 0.4673], ["C", "2i", 0.0096, 0.6945, 0.0546], ["C", "2i", 0.1165, 0.2543, 0.7676], ["C", "2i", 0.4112, 0.4006, 0.9134], ["C", "2i", 0.4406, 0.667, 0.2547], ["O", "2i", -0.0102, 0.0837, 0.3549], ["O", "2i", 0.1761, 0.5532, 0.5079], ["O", "2i", 0.2303, 0.1657, 0.6965], ["O", "2i", 0.3185, 0.7585, 0.3223], ["O", "2i", 0.3857, 0.1502, 0.2781], ["O", "2i", 0.4384, 0.8261, 0.5132], ["N", "2i", 0.0428, 0.5609, 0.2561], ["N", "2i", 0.1177, 0.5342, 0.1447], ["N", "2i", 0.1402, 0.1657, 0.8973], ["N", "2i", 0.2814, 0.932, 0.0676], ["N", "2i", 0.2916, 0.9795, 0.9532], ["N", "2i", 0.311, 0.5566, 0.8188], ["N", "2i", 0.401, 0.5169, 0.7129], ["N", "2i", 0.4315, 0.7464, 0.1266], ["H", "2i", 0.0305, 0.7165, 0.9577], ["H", "2i", 0.1014, 0.81, 0.7142], ["H", "2i", 0.0975, -0.0099, 0.318], ["H", "2i", 0.2333, 0.6228, 0.4365], ["H", "2i", 0.2522, 0.5328, 0.5808], ["H", "2i", 0.3245, 0.2726, 0.2066], ["H", "2i", 0.412, 0.7938, 0.4415], ["H", "2i", 0.3779, 0.3849, 0.0085], ["H", "2i", 0.4184, 0.7235, 0.5862], ["H", "2i", 0.4786, 0.9366, 0.7381]], "relaxed_in": "r²SCAN+rVV10", "starting_structure": "a measured one from the Crystallography Open Database"}, "ground_state": {"method": "r²SCAN+rVV10", "program": "our DFT code", "energy_above_hull_meV_per_atom": 248, "magnetic_order": "none"}, "notes_on_the_results": {"notes": ["What a shell has below the lowest energy that is counted, as in the 2s bands of N, O and F, is left out, so its count can be short. That limit may run through a band here, so the marks and centres of C 2p and N 2p may depend on it."]}, "run_times": {"this_property": ["Our DFT code, r²SCAN+rVV10 single point with density of states, 2 runs (58 atoms, 48 k-points, 405-point k-mesh for the density of states): 2.7 to 2.8 min each on 16 vCPUs (AMD EPYC).", "Of these, the runs added for the analysis of the shells (methods run: r²SCAN+rVV10) used 43 vCPU-minutes.", "Of these, the runs added for the analysis of the band edges (methods run: r²SCAN+rVV10) used 44 vCPU-minutes.", "A calculation may also rest on runs that weren't added for it."]}}